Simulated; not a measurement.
{"formula": "ScZrGa2", "space_group": "Amm2", "property": "relaxed structure and formation energy", "method": {"name": "r²SCAN", "program": "dft", "known_error": "On alloys and other crystals with few anions or none in our tests, it missed measured formation enthalpies by 0.05 eV per atom and volumes by 1.5% on average. Its competing phases and elements may have used any of our builds. Put on one zero, their energies agreed within 0.13 meV per atom in nine of ten, but about one magnetic run in fifty ended in another state."}, "notes": ["A learned potential took the relaxation's first steps, and DFT finished it. No distortion of lower symmetry was looked for, except any that an order of spins or orbitals brings, so the crystal may be unstable against one.", "The hull is built from a list of measured and predicted phases of these elements, in the same method. Most of those were relaxed by a learned potential and then loosely by DFT, which in a few left the potential's cell as it was.", "In our tests the cohesive energies of 22 transition metals missed by 0.4 eV per atom on average, and a compound carries its elements' errors in proportion.", "The states at the Fermi level are averaged over about 0.1 eV.", "A label such as Ga1 counts that element's sites, in the structure's order.", "The formation energy is relative to hcp Sc (ferromagnetic in r²SCAN, unlike the real metal; the moments lower that metal by about 40 meV per Sc atom), ω-Zr (lower in r²SCAN than its usual form) and α-Ga.", "Our list of phases has no other structure of this formula, so none was compared."], "values": {"formation_energy_eV_per_atom": -0.685, "energy_above_hull_meV_per_atom": 19, "cohesive_energy_eV_per_atom": 4.53, "band_gap_eV": 0.0, "states_at_fermi_level_per_eV_per_atom": 0.69, "unenhanced_sommerfeld_coefficient_mJ_per_K2_per_mol_of_atoms": 1.63, "density_g_per_cm3": 5.86, "volume_Å3_per_atom": 19.52, "magnetic_order": "none", "list_of_orders": [{"order": "parallel spins", "energy_meV_per_magnetic_atom": -0.8}, {"order": "no moments", "energy_meV_per_magnetic_atom": 0}], "dimensions_of_bonding": 3, "is_polar": true, "nearest_neighbours_Å": {"Ga–Ga": 2.54, "Sc–Ga": 2.81, "Zr–Ga": 2.83}, "neighbours": {"Sc": "7 Ga (1 at 2.81, 4 at 2.84 and 2 at 3.04 Å) and 6 Zr (2 at 3.42 and 4 at 3.57 Å)", "Zr": "7 Ga (4 at 2.83, 1 at 2.85 and 2 at 3.01 Å) and 6 Sc (2 at 3.42 and 4 at 3.57 Å)", "Ga1": "2 Ga at 2.54 Å (97° apart), 3 Sc (1 at 2.81 and 2 at 3.04 Å) and 4 Zr at 2.83 Å", "Ga2": "2 Ga at 2.54 Å (97° apart), 4 Sc at 2.84 Å and 3 Zr (1 at 2.85 and 2 at 3.01 Å)"}, "shortest_distances_of_other_pairs_Å": {"Sc–Sc": 3.81, "Zr–Zr": 3.81}, "lowest_mixture_of_other_formulas": [{"formula": "ScGa", "space_group": "Cmcm", "share_of_atoms": 0.5, "formation_energy_eV_per_atom": -0.683, "structure_is_from": "the Materials Project"}, {"formula": "ZrGa", "space_group": "I4_1/amd", "share_of_atoms": 0.5, "formation_energy_eV_per_atom": -0.724, "structure_is_from": "the Materials Project"}], "energy_above_that_mixture_meV_per_atom": 19}, "structure": {"cell": {"a": 3.813, "b": 4.021, "c": 10.187}, "sites": [["Sc", "2a", 0, 0, 0], ["Zr", "2b", 0.5, 0, 0.2792], ["Ga", "2a", 0, 0, 0.7238], ["Ga", "2b", 0.5, 0, 0.5594]], "relaxed_in": "r²SCAN", "before_relaxation": {"source": "a calculated one from the Alexandria database", "space_group": "Amm2", "cell": {"a": 3.814, "b": 4.052, "c": 10.242}, "sites": [["Sc", "2a", 0, 0, 0], ["Zr", "2b", 0.5, 0, 0.2792], ["Ga", "2a", 0, 0, 0.7256], ["Ga", "2b", 0.5, 0, 0.5577]]}}, "notes_on_the_results": {"notes": ["The relaxed crystal is itself among the listed phases, one from Alexandria.", "This is the lowest state found from seven collinear starts. The list's distances and energies, per Sc or Zr atom, are from rougher runs with fewer k-points, on the structure relaxed from parallel spins. With the two compared states relaxed and with the full k-points, the lowest of them loses its moments."]}, "run_times": {"relaxation_and_ground_state": ["The learned potential PET-MAD, first guess at the structure, which DFT may not use (4 atoms): 11 s on 4 vCPUs (AMD EPYC).", "r²SCAN single point, 10 runs: from 5 s (4 atoms, 400 k-points, light settings) to 34 s (8 atoms, 200 k-points, spin-polarised, light settings) on 4 vCPUs (AMD EPYC), summing to 2.6 min.", "r²SCAN single point (8 atoms, 240 k-points, spin-polarised, light settings): 13 s on 16 vCPUs (AMD EPYC).", "r²SCAN relaxation (4 atoms, 480 k-points, 5 steps): 13 s on 4 vCPUs (AMD EPYC).", "r²SCAN relaxation, 3 runs (4 atoms, 2,646 k-points, 5 steps): from 21 s to 54 s (spin-polarised) on 16 vCPUs (AMD EPYC), summing to 2.0 min.", "r²SCAN single point with band energies (4 atoms, 576 k-points, bands at 424 k-points): 17 s on 4 vCPUs (AMD EPYC).", "Together these used 48 vCPU-minutes."]}}